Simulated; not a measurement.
{"formula": "KReH2Cl8", "space_group": "P-1", "property": "Bader charges", "method": {"name": "r²SCAN+rVV10, with Bader's analysis of the density", "program": "our DFT code", "known_error": "In our tests on over 100 crystals, our DFT code's and VASP's mean charges of an element differed by 0.01 e in the median, and by about 0.3 e at most, in perchlorates, where our DFT code's match a calculation with all the electrons."}, "notes": ["Sites are numbered by element in the order of the structure's list, and are given only where an element's atoms differ by 0.05 e or more.", "A Bader charge is not an oxidation state: in a salt it's usually smaller, and in an alloy it also counts how the atoms share the space.", "Our own script averages the atoms' charges, and gives any maximum of the density on a bond between two like atoms of a non-metal or metalloid to those atoms.", "The values leave out spin–orbit coupling.", "The remaining notes are on the crystal's structure and ground state.", "Without a U, the gap in r²SCAN+rVV10 of a compound with moments on an open d shell can be several times too narrow.", "The magnetic orders were compared without spin–orbit coupling, which is strong on Re, and can change which is lowest.", "r²SCAN+rVV10 can choose the wrong magnetic order, or give one to a crystal that really has none."], "caution": "The crystal's structure or ground state is in some doubt; see the notes after the results.", "structure": {"cell": {"a": 5.95, "b": 6.304, "c": 7.741, "alpha": 72.89, "beta": 80.59, "gamma": 82.08}, "sites": [["K", "1a", 0, 0, 0], ["Re", "1g", 0, 0.5, 0.5], ["H", "2i", 0.3861, 0.1699, 0.2823], ["Cl", "2i", 0.3221, 0.6581, 0.3385], ["Cl", "2i", 0.2057, 0.1444, 0.5566], ["Cl", "2i", 0.0999, 0.5384, 0.7643], ["Cl", "2i", 0.4508, 0.2125, 0.1069]], "relaxed_in": "r²SCAN+rVV10", "starting_structure": "a calculated one from the Alexandria database"}, "values": {"mean_charges_e": {"K": 0.9, "Re": 2.0, "H": 0.37, "Cl": -0.45}, "charges_of_unlike_sites_e": {"Cl1": -0.44, "Cl2": -0.52, "Cl3": -0.47, "Cl4": -0.39}, "mean_basin_volumes_Å3": {"K": 22.5, "Re": 12.3, "H": 3.6, "Cl": 28.8}}, "ground_state": {"method": "r²SCAN+rVV10", "program": "our DFT code", "energy_above_hull_meV_per_atom": 10, "magnetic_order": "antiferromagnetic", "kind_of_order_is_decided_in_this_method": false}, "notes_on_the_results": {"notes": ["The remaining notes are on the crystal's structure and ground state.", "The crystal's relaxation moved far from the starting structure.", "The crystal's strongest bonds, judged by their lengths, formed chains before its relaxation, and now form a three-dimensional network.", "The magnetic order is undecided, since the lowest states are too close to rank with confidence.", "The gap depends on the order: in r²SCAN+rVV10 and on the same k-points, another state, with a net moment of 2.0 μB per formula unit, has a gap that is 0.13 eV narrower."]}, "run_times": {"this_property": ["Our DFT code, r²SCAN+rVV10 single point with Bader charges (24 atoms, 84 k-points, spin-polarised): 90 s on 16 vCPUs (Intel Xeon)."]}}